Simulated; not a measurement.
{"formula": "PtIn4", "space_group": "I4/mmm", "property": "plasma frequency and Fermi velocity", "method": {"name": "r²SCAN", "program": "The DFT code and BoltzTraP2 26.3.1", "known_error": "In our tests on 28 metals, its plasma frequencies missed the measured ones by 13% in the median and were mostly too high, most of all in the magnets Fe and FeSn, at 1.7 and 2.6 times the measured."}, "notes": ["BoltzTraP2 interpolated the bands from 387 irreducible k-points. The sums over the Fermi surface are at 300 K, without spin–orbit coupling. The plasma frequency is Drude's, unscreened. All electrons are taken to have one mean free path λ, which isn't calculated. Correlations that make electrons heavier are left out."], "caution": "The crystal's structure or ground state is in some doubt; see the notes after the results.", "values": {"plasma_frequency_eV": 6.71, "rms_fermi_velocity_1e5_m_per_s": 9.88, "resistivity_times_mean_free_path_1e-16_ohm_m2": 11.2, "lowest_plasma_frequency_eV": 6.7, "highest_plasma_frequency_eV": 6.72, "resistivity_times_mean_free_path_along_best_axis_1e-16_ohm_m2": 11.2, "resistivity_times_mean_free_path_along_worst_axis_1e-16_ohm_m2": 11.3}, "structure": {"cell": {"a": 4.463, "c": 12.372}, "sites": [["Pt", "2a", 0, 0, 0], ["In", "8g", 0, 0.5, 0.1318]], "relaxed_in": "r²SCAN", "starting_structure": "a calculated one from the Alexandria database"}, "ground_state": {"method": "r²SCAN", "program": "dft", "energy_above_hull_meV_per_atom": 44, "magnetic_order": "none"}, "notes_on_the_results": {"notes": ["The plasma frequency is 6.70 eV in the ab plane and 6.72 along c, with a root mean square of 6.71. On their own k-mesh, these sums have 0.43 states per eV and atom at the Fermi level.", "The resistivity times λ is 11.2 × 10⁻¹⁶ Ω m² in the ab plane and 11.3 along c, with a harmonic mean of 11.2.", "The remaining notes are on the crystal's structure and ground state.", "The crystal's relaxation began in space group Ccce with 10 atoms in the primitive cell, and ended within 0.03 Å of the higher symmetry of space group I4/mmm.", "The crystal lies 44 meV per atom above another structure of this formula, one from our own calculations in space group R-3m."]}, "run_times": {"this_property": ["r²SCAN single point with band energies, 4 runs (5 atoms, 400 k-points): from 9 s (bands at 65 k-points) to 21 s (bands at 320 k-points) on 4 vCPUs (Intel Xeon), summing to 58 s.", "r²SCAN single point with band energies (5 atoms, 400 k-points, bands at 387 k-points): 7 s on 16 vCPUs (Intel Xeon).", "BoltzTraP2, band interpolation and Boltzmann transport, 3 runs (5 atoms): from 9 s (4 bands, 65 irreducible k-points) to 11 s (5 bands, 161 irreducible k-points) on 4 vCPUs (AMD EPYC), summing to 30 s.", "Together these used 7.7 vCPU-minutes."]}}